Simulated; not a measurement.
{"step": "Me-amd* → CH3NC(CH3)NCH2* + H*", "abbreviations": {"Me-amd": "N,N'-dimethylacetamidinate, C4H9N2"}, "face": "θ-CuAl₂(001)", "about": "Part of a network of reactions for the thermal atomic layer deposition of CuAl2 on itself. The slab was cut from the crystal at rev-vdW-DF2's lattice (a = 6.044, c = 4.870 Å), and is 7.1 Å thick, with its lowest 55% of atoms held and Al outermost. In rev-vdW-DF2 it had the lowest surface energy of 29 endings of 9 low-index faces that aren't polar, each in its smallest cell, at chemical potentials midway between those of the film's equilibria with its two neighbouring solids. In rev-vdW-DF2's tests of this slab with Cl, CO and an adatom, a finer k-mesh than the energies' moved an energy of adsorption by up to 0.07 eV (5.8%), a wider cell (where the site was the same) by 0.02 eV (1.8%), and more held layers by 0.10 eV (8.0%), where the percentages are of those energies' mean size. The film is taken to be this form of the crystal, though it may grow in another, or be amorphous.", "method": "Plane-wave PAW DFT in our DFT code. rev-vdW-DF2 made the structures and vibrations, from starts that learned potentials proposed, and r²SCAN+rVV10, optB88-vdW and RPBE are single points on those structures. optB88-vdW is close kin to rev-vdW-DF2, so their agreement shows little, and RPBE has no dispersion, so it binds large fragments too weakly. A star marks what is adsorbed. Each fragment is alone in its cell on a clean face, where a film that grows is crowded and rough. Energies are electronic, with no zero-point energy unless they say so. The slab is Al64Cu24, with its lowest 48 atoms held, in a cell of 1.46 nm² by 25 Å, with a dipole correction. Its k-mesh is 3×3 for structures and 3×3 for energies, which are extrapolated from a Gaussian smearing of 0.2 eV. Each energy had a search for lower electronic states. rev-vdW-DF2's also tested for a magnet, and the other methods have spin only where it found one. Wavenumbers are with the slab held still, so by the reduced mass the stretch of a bond to one of its atoms is too low, by up to about half where that atom is much the lighter. Reactants and products are each at their lowest found, and apart, from runs that aren't among those timed here. Atoms count as bonded within 1.22 times the sum of their covalent radii plus 0.1 Å, and hollows of different stacking aren't told apart.", "search": "The learned potential PET-MAD began 18 scans and 40 guesses with the bonds half made, and refined the lowest, which it also tried at 24 other places. Another learned potential climbed from 32 copies of the lowest tops. DFT tried 2 of the lowest paths, and a lower one may exist. Moves between sites and conformers are taken to be faster than the step. One calculator jumped between all these structures, which is the likely cause of any warning on its trajectory's energy.", "known_errors": ["Against 15 barriers of small molecules on Ru, Rh, Ir and NiAl, derived from measurements (three are those of functionals that match molecular beams, one of them RPBE), the mean absolute error was 0.41 eV (46% of the mean size) in rev-vdW-DF2, 0.50 (55%) in r²SCAN+rVV10, 0.35 (39%) in optB88-vdW and 0.16 (18%) in RPBE. On average rev-vdW-DF2 put the 7 from the gas 0.56 eV (77%) too low, the 5 splittings on the surface 0.29 eV (31%) too low and the 3 recombinations 0.28 eV (22%) too high. In rev-vdW-DF2, 29 differences between them of over 0.2 eV (0.87 on average) were 58% off, and 86% had the right sign. So rev-vdW-DF2 missed our pass mark (0.2 eV and 25%, with differences under 50% off and 85% right in sign). RPBE met it. Trends between faces are barely tested. No measured case had a halogen, a precursor or a large ligand, or was on Mo or a silicide.", "A random 162 steps were searched again on PET-MAD alone, about three times as hard and from another seed. In rev-vdW-DF2 its top was over 0.1 eV lower (about 14% of a typical barrier) in 24, and that much higher in 11. Only 10 of the lower ones were converged saddles that lead to the products, and those were at most 0.5 eV lower.", "As a test of the program alone, VASP made r²SCAN+rVV10 single points on the same structures for 1099 steps of smaller fragments without spin. Its barriers differed from our DFT code's by a mean 0.004 eV (0.6% of their mean size), and by at most 0.03."], "outcome": "The top is a saddle that was converged on DFT's forces, with a negative curvature along its mode. DFT relaxations from its two sides gave the structures before and after it. Those could stop at 0.05 eV/Å, so either may be a shelf and no true minimum.", "top_above_the_reactants_eV": {"rev-vdW-DF2": 1.07, "r²SCAN+rVV10": 1.11, "optB88-vdW": 1.05, "RPBE": 1.48, "range": "0.43 eV, 37% of their mean size (0.06 eV without RPBE)"}, "reaction_energy_eV": {"rev-vdW-DF2": 0.19, "r²SCAN+rVV10": 0.15, "optB88-vdW": 0.15, "RPBE": 0.39, "range": "0.24 eV, 109% of their mean size (0.04 eV without RPBE)", "signs": "agree"}, "rates": {"about": "By transition-state theory, at kT/h over the highest in free energy of the top and the two sides, with no tunnelling, diffusion or count of equivalent paths. Where two fragments meet, a constant is per site, and is to be multiplied by both coverages. The adsorbate's atoms vibrate harmonically on a rigid slab, with imaginary modes and those under 50 cm⁻¹ raised to that, which understates the entropy of what is loosely bound.", "°C": [200, 300, 400], "forward": {"rev-vdW-DF2_zero_point_change_to_the_top_eV": -0.22, "rev-vdW-DF2_prefactor_over_the_top_at_300_°C_per_s": "3.8e+11", "log10_rate_constant_per_s": {"rev-vdW-DF2": [2.4, 4.0, 5.2], "r²SCAN+rVV10": [2.0, 3.7, 5.0], "optB88-vdW": [2.6, 4.2, 5.4], "RPBE": [-2.0, 0.4, 2.1], "range": [4.6, 3.8, 3.3], "range_without_RPBE": [0.6, 0.5, 0.4]}}, "backward": {"rev-vdW-DF2_zero_point_change_to_the_top_eV": -0.04, "rev-vdW-DF2_prefactor_over_the_top_at_300_°C_per_s": "5.6e+11", "log10_rate_constant_per_s": {"rev-vdW-DF2": [2.8, 4.3, 5.4], "r²SCAN+rVV10": [1.9, 3.7, 4.9], "optB88-vdW": [2.6, 4.2, 5.3], "RPBE": [0.5, 2.5, 3.9], "range": [2.3, 1.8, 1.5], "range_without_RPBE": [0.9, 0.6, 0.5]}}}, "in_rev-vdW-DF2": {"apart": {"Me-amd*": "N to 1 Al (×2)", "CH3NC(CH3)NCH2*": "C to 1 Al; N to 2 Al; N to 1 Al", "H*": "H to 1 Al"}, "along_the_path": {"before": {"eV_against_the_top_on_the_structures_mesh": -0.51, "parting_C12–H14_Å": 1.13, "bonded": "N to 2 Al; C to 2 Al; N to 1 Al"}, "top": {"eV_against_the_top_on_the_structures_mesh": 0.0, "parting_C12–H14_Å": 1.75, "bonded": "N to 2 Al; C to 2 Al; N to 1 Al; H to 1 Al"}, "after": {"eV_against_the_top_on_the_structures_mesh": -0.13, "parting_C12–H14_Å": 2.66, "bonded": "N to 2 Al; C to 2 Al; N to 1 Al; H to 1 Al"}}, "at_the_top": {"bonds_to_the_slab_Å": {"N5–Al(s)": [1.91, 2.11], "C6–Al(s)": [2.13, 2.49], "N11–Al(s)": [2.0], "H14–Al(s)": [1.71]}, "own_bonds_Å": {"C1–N5": 1.48, "N5–C6": 1.5, "C6–C7": 1.52, "C6–N11": 1.46, "N11–C12": 1.31}, "bader_charge_e": -2.39, "bader_charges_e": {"C1": 0.29, "N5": -1.49, "C6": 0.04, "C7": 0.01, "N11": -1.35, "C12": 0.57}, "work_function_eV": {"clean": 4.06, "with_it": 3.58}, "largest_move_of_a_slab_atom_Å": 0.65, "wavenumbers_cm-1": "521i 121 133 159 185 203 237 252 273 296 302 340 437 486 557 606 667 750 794 833 929 981 1028 1072 1076 1105 1138 1193 1316 1346 1383 1409 1417 1430 1438 1450 1537 2891 2909 2951 2979 2980 3001 3006 3097", "structure_Å": "C1 0.00 0.00 2.46; H2 0.59 -0.66 3.12; H3 0.68 0.75 2.03; H4 -0.74 0.54 3.06; N5 -0.65 -0.78 1.37; C6 -1.37 -1.98 1.89; C7 -2.26 -1.74 3.10; H8 -2.85 -2.64 3.33; H9 -1.69 -1.46 4.00; H10 -2.98 -0.94 2.87; N11 -0.25 -2.89 2.08; C12 -0.36 -4.00 2.78; H13 -1.11 -4.09 3.57; H14 -1.35 -5.11 1.85; H15 0.51 -4.67 2.83; Al(s) 0.66 -2.16 0.46; Al(s) -1.46 0.17 -0.08; Al(s) -2.44 -2.78 0.24; Al(s) -1.50 -5.75 0.28"}}, "run_times": ["a search for a fragment's poses with the learned potential PET-MAD (103 atoms): 965 s on 16 vCPUs (AMD EPYC).", "a search for a step's saddles with the learned potential PET-MAD (103 atoms): 1,891 s on 16 vCPUs (AMD EPYC).", "rev-vdW-DF2 search for a saddle and its ends in our DFT code, with the learned potential PET-MAD choosing the steps (103 atoms): 1,087 s on 16 vCPUs (AMD EPYC).", "rev-vdW-DF2 relaxation of a slab in our DFT code (88 atoms): 45 s on 16 vCPUs (AMD EPYC).", "rev-vdW-DF2 single point on a slab in our DFT code, with a search for lower electronic states, 3 runs (88 to 103 atoms): 29 to 503 s each on 16 vCPUs (AMD EPYC).", "r²SCAN+rVV10 single point on a slab in our DFT code, with a search for lower electronic states, 2 runs (88 to 103 atoms): 112 to 200 s each on 16 vCPUs (AMD EPYC).", "optB88-vdW single point on a slab in our DFT code, with a search for lower electronic states, 2 runs (88 to 103 atoms): 32 to 90 s each on 16 vCPUs (AMD EPYC).", "RPBE single point on a slab in our DFT code, with a search for lower electronic states, 2 runs (88 to 103 atoms): 34 to 43 s each on 16 vCPUs (AMD EPYC).", "searches for saddles and their ends with a learned potential, and not DFT (103 atoms): 37 s on one shared H100.", "rev-vdW-DF2 force constants of an adsorbate by finite differences in our DFT code, 3 runs (103 atoms): 895 to 1,137 s each on 16 vCPUs (AMD EPYC)."]}